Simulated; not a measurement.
{"formula": "Ag2ZnSnTe4", "space_group": "I-4", "property": "point defect", "of": {"defect": "Ag on Zn's site"}, "method": {"name": "r²SCAN+rVV10 supercell at one k-point, searched from several starting structures in PBEsol, corrected for its size, and set against HSE06's band edges", "program": "VASP 6.6.1, with our DFT code for the band edges and the permittivity, and pydefect 0.10.1 for the correction"}, "notes": ["Where Ag has a partly filled d or f shell, its levels are less sure, since r²SCAN misplaces such a shell.", "The remaining notes are on the crystal's structure and ground state.", "The ground state's two gaps alone don't show whether spin–orbit coupling has inverted the bands.", "r²SCAN+rVV10 puts Cu's and Ag's filled d levels too high, so such a compound's gap is typically 0.6 to 1.1 eV too narrow, and can close.", "With spin–orbit coupling a gap in r²SCAN+rVV10 is usually too narrow, unless the bands are inverted, so it needn't be nearer the real one than the gap without."], "caution": "Some of these results are doubtful; see the notes after them.", "values": {"host_band_gap_eV": 0.88, "stable_charges": [0, -1], "transition_levels": [{"charges": "0/-1", "above_valence_band_eV": 0.09, "below_conduction_band_eV": 0.79, "kind": "probably a shallow acceptor"}], "formation_energy_with_fermi_level_at_valence_band_top_eV": {"0": 0.56, "-1": 0.65}, "formation_energy_with_fermi_level_in_mid_gap_eV": 0.21, "growth_for_these_energies": {"favours_the_defect": "most", "chemical_potentials_from_elements_at_0_K_eV": {"Ag": -0.12, "Zn": -1.07}, "in_equilibrium_with": ["the phases into which the crystal would decompose, in its place", "elemental Te", "solid Ag₂Te from the Materials Project", "solid ZnTe from the Materials Project"]}, "unpaired_electrons": {"0": 1, "-1": 0}}, "structure": {"cell": {"a": 6.388, "c": 12.38}, "sites": [["Ag", "2a", 0, 0, 0], ["Ag", "2c", 0, 0.5, 0.25], ["Zn", "2b", 0, 0, 0.5], ["Sn", "2d", 0, 0.5, 0.75], ["Te", "8g", 0.241, 0.2419, 0.3806]], "relaxed_in": "r²SCAN+rVV10", "starting_structure": "a calculated one, made by putting other elements into a structure from the Materials Project or the Crystallography Open Database and relaxing it with the learned potential PET-OMat"}, "ground_state": {"method": "r²SCAN+rVV10", "program": "our DFT code", "energy_above_hull_meV_per_atom": 18, "magnetic_order": "none"}, "notes_on_the_results": {"notes": ["Charges from +3 to −3 were calculated, in a supercell of 48 atoms whose images lie 11.8 Å apart. There, at one mean-value k-point, away from Γ, VASP relaxed 21 defect structures with PBEsol, and then, with r²SCAN+rVV10, the best at each charge that the defect held. A relaxation stops, often at its first step in the second functional, once it is predicted to gain under 4 meV more in the first or 8 meV in the second, and that gain is counted. One that runs out of steps may have up to 50 meV left. The size correction (after Kumagai and Oba) uses a static permittivity of 11.2 to 11.9 by axis, from our DFT code's perturbation theory with r²SCAN. That functional gives this crystal a direct gap of only 0.45 eV, so the permittivity is a rough one, from a coarse k-mesh that avoids the points of high symmetry.", "Aligned by the mean electrostatic potential, HSE06's valence-band top lies 0.27 eV below r²SCAN+rVV10's, and its conduction-band bottom 0.19 eV above r²SCAN+rVV10's, whose gap is 0.42 eV with the supercell's settings. These values leave out spin–orbit coupling, which narrows the ground state's gap by 0.18 eV. Unless it is said below, a deep level stays put while those edges move, so its depth changes by that edge's shift.", "At a charge of 0 the hole has a wide orbital made of the band's own states, so that hole's energy is counted from the valence-band top, and moves with it from r²SCAN to HSE06.", "At a charge of −1, it has 4 Te at 2.74 Å, where Zn had 4 Te at 2.63 Å. At a charge of 0, with one unpaired electron and 34% of the atoms' spin on four Te and one Ag, it has 4 Te at 2.73 Å, where Zn had 4 Te at 2.63 Å.", "These energies put the crystal 18 meV per atom above its competing phases of other formulas, which is within the functional's error, so it is taken as level with them, which narrows the chemical potentials' range or fixes them.", "With the Fermi level at the valence-band top, the formation energy is 1.18 eV at a charge of +2 and 0.73 eV at +1. By these runs those charges are never stable, and in a larger cell the defect may not keep them.", "With the Fermi level less than 0.23 eV below the conduction-band bottom its energy is below zero, so it would form until it had pushed the Fermi level back.", "The level (0/−1) is probably shallow, since nearly all of its depth is the correction for the cell's size. Only the nearest neighbours are listed, so longer bonds may be left out."], "on_the_method": {"known_error": "This sort of defect wasn't checked systematically, but donors' levels deeper than 0.1 eV were 0.4 eV from measured ones on average, and anion vacancies' 0.6 eV; formation energies were 0.5 eV off for Schottky and Frenkel pairs, nearly all in halides, and a like calculation of neutral oxygen vacancies was 0.8 eV off."}}, "run_times": {"this_property": ["Our DFT code, r²SCAN single point, 2 runs (8 atoms): 10 s (36 k-points) and 22 s (144 k-points) on 4 vCPUs.", "Our DFT code, r²SCAN single point with band energies, 2 runs (8 atoms, 5×5×5 k-mesh): 15 s (bands at 3 k-points) and 41 s (bands at 80 k-points) on 4 vCPUs.", "Our DFT code, HSE06 single point with band energies (8 atoms, 75 k-points, bands at 1 k-point): 80 s on 16 vCPUs (AMD EPYC).", "Our DFT code, HSE06 single point (8 atoms, 75 k-points): 65 s on 16 vCPUs (AMD EPYC).", "Our DFT code, r²SCAN single point with band energies (8 atoms, 75 k-points, bands at 4 k-points): 7 s on 4 vCPUs (Intel Xeon 6975P-C).", "Our DFT code, r²SCAN DFPT permittivity and Born charges with their ground state (8 atoms, 32 k-points): 1.8 min on 16 vCPUs (AMD EPYC).", "Our DFT code, r²SCAN DFPT Γ-point phonons with their ground state (8 atoms, 32 k-points): 62 min on 4 vCPUs (Intel Xeon Platinum 8488C).", "pydefect, finite-size charge corrections, 23 runs: 2 to 3 s each on 4 vCPUs (AMD EPYC), summing to 59 s.", "Its runs, timed or not, include those on the perfect crystal, and any on an element, but not those behind its hull of competing phases."]}}